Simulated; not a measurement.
{"formula": "Tm2Mn3Si5", "space_group": "P4/mnc", "property": "Bader charges", "method": {"name": "r²SCAN, with Bader's analysis of the density", "program": "our DFT code", "known_error": "In our tests on ten compounds of lanthanides with 4f in the core, our DFT code's charge on the lanthanide was 0.03 to 0.08 e higher than VASP's, and no other element's differed by more."}, "notes": ["Sites are numbered by element in the order of the structure's list, and are given only where an element's atoms differ by 0.05 e or more.", "A Bader charge is not an oxidation state: in a salt it's usually smaller, and in an alloy it also counts how the atoms share the space.", "Our own script averages the atoms' charges, and gives any maximum of the density on a bond between two like atoms of a non-metal or metalloid to those atoms.", "Electrons between the atoms, as in an electride, count as an atom's unless the density has a maximum there.", "The remaining notes are on the crystal's structure and ground state.", "Tm is calculated as trivalent, with its 4f electrons held in the core, so their moment and levels are left out. Its PAW file is pslibrary's, regenerated with an added f projector that was set by agreement with VASP.", "r²SCAN can give a metal moments that are too large, or that the real one lacks, and can choose the wrong order."], "caution": "The crystal's structure or ground state is in some doubt; see the notes after the results.", "values": {"mean_charges_e": {"Tm": 1.56, "Mn": 0.09, "Si": -0.68}, "charges_of_unlike_sites_e": {"Mn1": 0.06, "Mn2": 0.11, "Si1": -0.88, "Si2": -0.6, "Si3": -0.66}, "mean_basin_volumes_Å3": {"Tm": 14.4, "Mn": 12.2, "Si": 17.0}}, "structure": {"cell": {"a": 10.527, "c": 5.439}, "sites": [["Tm", "8h", 0.074, 0.24, 0], ["Mn", "4d", 0, 0.5, 0.25], ["Mn", "8h", 0.3613, 0.6181, 0], ["Si", "4e", 0, 0, 0.2252], ["Si", "8g", 0.1757, 0.6757, 0.25], ["Si", "8h", 0.1829, 0.4779, 0]], "relaxed_in": "r²SCAN", "starting_structure": "a calculated one from the Materials Project"}, "ground_state": {"method": "r²SCAN", "program": "our DFT code", "energy_above_hull_meV_per_atom": 0, "magnetic_order_without_4f_moments": "ferrimagnetic", "kind_of_order_is_decided_in_this_method": false}, "notes_on_the_results": {"notes": ["The remaining notes are on the crystal's structure and ground state.", "Learned potentials relaxed some other structures of this formula and put them higher, and DFT didn't calculate them, so one may still be lower.", "The magnetic order is undecided, since the lowest states are too close to rank with confidence.", "In its magnetic order, a distortion shifts atoms by up to 0.06 Å, which is averaged out in the structure that is given."]}, "run_times": {"this_property": ["Our DFT code, r²SCAN single point with Bader charges (40 atoms, 192 k-points, spin-polarised): 2.0 min on 16 vCPUs (AMD EPYC)."]}}